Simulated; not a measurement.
{"material": "amorphous Si₁O₀.₄₄N₁.₀₄ on GaN", "family": "amorphous insulators on GaN and silicon carbide", "design": {"channel": "GaN", "host": "Si", "guest": "Si", "share": 0.2, "nitrogen": 0.7}, "what": "one periodic stack of amorphous Si₁O₀.₄₄N₁.₀₄ and GaN(0001), with two interfaces", "formula": "Ga120H18N182O26Si55", "method": "Quenched from the melt with the learned potential PET-MAD, and partly relaxed in r²SCAN with the channel's inner planes held. The barriers use this stack's line-up, HSE06 edges for the channel, and dielectric-dependent PBE0 edges for the vibrating glass. The channel is two mirrored halves, whose backs are capped with hydrogen and face each other across a gap.", "check_against_measurements": {"summary": "Barriers for holes were compared with 18 photoemission values from three groups, mostly of simple oxides on GaN. A change of insulator within one group's values was 0.63 eV off, against 1.03 eV for predicting no change, but among the metal oxides alone it was hardly better than predicting no change. Barriers for electrons failed the same check (1.6 eV off, no better than no change), and oxynitrides, the interface's own dipole and the other properties are unchecked.", "properties": {"barrier for holes": {"bar": "missed, with an error in a change of 0.63 eV, where 0.5 was allowed and predicting no change gives 1.03", "least_change_taken_as_resolved": "0.65 eV"}}, "failed": {"barrier for electrons": "an error in a change of 1.63 eV, against a bar of 0.50 and 1.60 for predicting no change"}}, "known_limit": "Against 12 measured cases on GaN and SiC, ten of this method's conduction edges were within about 0.8 eV, as often high as low. MgO's was about 3 eV too low, and that of an oxide of Al and Ti 1.5 eV too high. So a change in the barrier for electrons between insulators was no better than predicting none.", "caveats": ["By our own rule, a cell is partly crystallised if its cations' strongest Bragg peak is over half a perfect crystal's. Glassy ones have 0.15 to 0.4 of it, and some lie between.", "The hybrid's gaps of these glasses can miss those of real films by about 2 eV either way. Silica's is 9.9 eV against a measured 8.9 (Afanas'ev and Stesmans, 2000), and MgO's barriers on GaN are 2.3 eV for holes and 0.1 for electrons, against a measured 1.2 and 2.8 (Supardan and colleagues, 2019)."], "against_photoemission": "This very pair wasn't compared. In the check's Si₃N₄ on GaN, the barrier for holes is 0.53 eV above one group's measured value. Nitrogen moves the valence edge, and this design may miss by another amount.", "quench_ps": 13.8, "partly_crystallised": false, "strongest_bragg_peak_of_the_cations": 0.222, "barriers_ev": {"electrons": 1.943, "holes": 0.691}, "r2scan_gap_at_one_k_point_ev": 0.381, "largest_force_left_ev_angstrom": 0.079, "structure_from_learned_potential": {"lattice_angstrom": [[9.567, 5.524, 0.0], [-9.567, 5.524, 0.0], [0.0, 0.0, 46.702]], "sites_fractional": [["Ga", 0.006, 0.5036, 0.5984], ["Ga", 0.1713, 0.8368, 0.5998], ["Ga", 0.9988, 0.9898, 0.6021], ["Ga", 0.1719, 0.3294, 0.6049], ["Ga", 0.3378, 0.6744, 0.5989], ["Ga", 0.3345, 0.1639, 0.5974], ["Ga", 0.505, 0.5034, 0.5953], ["Ga", 0.6682, 0.8348, 0.6007], ["Ga", 0.5077, 0.0112, 0.6022], ["Ga", 0.6791, 0.3375, 0.6015], ["Ga", 0.8358, 0.6644, 0.5968], ["Ga", 0.8369, 0.1624, 0.602], ["N", 0.1719, 0.6724, 0.5847], ["N", 0.3374, 0.0015, 0.5862], ["N", 0.1676, 0.1628, 0.5874], ["N", 0.3348, 0.4997, 0.5889], ["N", 0.5047, 0.8426, 0.5872], ["N", 0.504, 0.3334, 0.589], ["N", 0.6678, 0.6683, 0.5855], ["N", 0.837, 0.9951, 0.5866], ["N", 0.6754, 0.1701, 0.5871], ["N", 0.836, 0.4974, 0.5843], ["N", 0.0046, 0.8324, 0.5862], ["N", 0.0075, 0.3326, 0.5887], ["Ga", 0.1665, 0.6675, 0.5441], ["Ga", 0.3339, 0.9989, 0.5445], ["Ga", 0.1653, 0.166, 0.5453], ["Ga", 0.3311, 0.4992, 0.5452], ["Ga", 0.5011, 0.8356, 0.5454], ["Ga", 0.5016, 0.3327, 0.5446], ["Ga", 0.6678, 0.6686, 0.5438], ["Ga", 0.834, 0.9995, 0.5453], ["Ga", 0.6683, 0.1668, 0.5456], ["Ga", 0.8337, 0.499, 0.5439], ["Ga", 0.0014, 0.8344, 0.5447], ["Ga", 0.0006, 0.3325, 0.5462], ["N", 0.0, 0.5, 0.5315], ["N", 0.1667, 0.8333, 0.5315], ["N", 0.0, 0.0, 0.5315], ["N", 0.1667, 0.3333, 0.5315], ["N", 0.3333, 0.6667, 0.5315], ["N", 0.3333, 0.1667, 0.5315], ["N", 0.5, 0.5, 0.5315], ["N", 0.6667, 0.8333, 0.5315], ["N", 0.5, 0.0, 0.5315], ["N", 0.6667, 0.3333, 0.5315], ["N", 0.8333, 0.6667, 0.5315], ["N", 0.8333, 0.1667, 0.5315], ["Ga", 0.0, 0.5, 0.4896], ["Ga", 0.1667, 0.8333, 0.4896], ["Ga", 0.0, 0.0, 0.4896], ["Ga", 0.1667, 0.3333, 0.4896], ["Ga", 0.3333, 0.6667, 0.4896], ["Ga", 0.3333, 0.1667, 0.4896], ["Ga", 0.5, 0.5, 0.4896], ["Ga", 0.6667, 0.8333, 0.4896], ["Ga", 0.5, 0.0, 0.4896], ["Ga", 0.6667, 0.3333, 0.4896], ["Ga", 0.8333, 0.6667, 0.4896], ["Ga", 0.8333, 0.1667, 0.4896], ["N", 0.1667, 0.6667, 0.4758], ["N", 0.3333, 1.0, 0.4758], ["N", 0.1667, 0.1667, 0.4758], ["N", 0.3333, 0.5, 0.4758], ["N", 0.5, 0.8333, 0.4758], ["N", 0.5, 0.3333, 0.4758], ["N", 0.6667, 0.6667, 0.4758], ["N", 0.8333, 1.0, 0.4758], ["N", 0.6667, 0.1667, 0.4758], ["N", 0.8333, 0.5, 0.4758], ["N", 0.0, 0.8333, 0.4758], ["N", 1.0, 0.3333, 0.4758], ["Ga", 0.1667, 0.6667, 0.4339], ["Ga", 0.3333, 1.0, 0.4339], ["Ga", 0.1667, 0.1667, 0.4339], ["Ga", 0.3333, 0.5, 0.4339], ["Ga", 0.5, 0.8333, 0.4339], ["Ga", 0.5, 0.3333, 0.4339], ["Ga", 0.6667, 0.6667, 0.4339], ["Ga", 0.8333, 1.0, 0.4339], ["Ga", 0.6667, 0.1667, 0.4339], ["Ga", 0.8333, 0.5, 0.4339], ["Ga", 0.0, 0.8333, 0.4339], ["Ga", 1.0, 0.3333, 0.4339], ["N", 0.0, 0.5, 0.4202], ["N", 0.1667, 0.8333, 0.4202], ["N", 0.0, 0.0, 0.4202], ["N", 0.1667, 0.3333, 0.4202], ["N", 0.3333, 0.6667, 0.4202], ["N", 0.3333, 0.1667, 0.4202], ["N", 0.5, 0.5, 0.4202], ["N", 0.6667, 0.8333, 0.4202], ["N", 0.5, 0.0, 0.4202], ["N", 0.6667, 0.3333, 0.4202], ["N", 0.8333, 0.6667, 0.4202], ["N", 0.8333, 0.1667, 0.4202], ["Ga", 0.0, 0.5, 0.3783], ["Ga", 0.1667, 0.8333, 0.3783], ["Ga", 0.0, 0.0, 0.3783], ["Ga", 0.1667, 0.3333, 0.3783], ["Ga", 0.3333, 0.6667, 0.3783], ["Ga", 0.3333, 0.1667, 0.3783], ["Ga", 0.5, 0.5, 0.3783], ["Ga", 0.6667, 0.8333, 0.3783], ["Ga", 0.5, 0.0, 0.3783], ["Ga", 0.6667, 0.3333, 0.3783], ["Ga", 0.8333, 0.6667, 0.3783], ["Ga", 0.8333, 0.1667, 0.3783], ["N", 0.1667, 0.6667, 0.3646], ["N", 0.3333, 1.0, 0.3646], ["N", 0.1667, 0.1667, 0.3646], ["N", 0.3333, 0.5, 0.3646], ["N", 0.5, 0.8333, 0.3646], ["N", 0.5, 0.3333, 0.3646], ["N", 0.6667, 0.6667, 0.3646], ["N", 0.8333, 1.0, 0.3646], ["N", 0.6667, 0.1667, 0.3646], ["N", 0.8333, 0.5, 0.3646], ["N", 0.0, 0.8333, 0.3646], ["N", 1.0, 0.3333, 0.3646], ["H", 0.3333, 1.0, 0.3428], ["H", 0.1667, 0.1667, 0.3428], ["H", 0.3333, 0.5, 0.3428], ["H", 0.5, 0.8333, 0.3428], ["H", 0.6667, 0.6667, 0.3428], ["H", 0.6667, 0.1667, 0.3428], ["H", 0.8333, 0.5, 0.3428], ["H", 0.0, 0.8333, 0.3428], ["H", 1.0, 0.3333, 0.3428], ["Ga", 0.0053, 0.4949, 0.0007], ["Ga", 0.1612, 0.8222, 0.9971], ["Ga", 0.0107, 0.0046, 0.9995], ["Ga", 0.1817, 0.3395, 0.0001], ["Ga", 0.3339, 0.6634, 0.9986], ["Ga", 0.3418, 0.169, 0.0007], ["Ga", 0.5074, 0.5069, 0.9985], ["Ga", 0.6815, 0.8423, 0.998], ["Ga", 0.5059, 0.0046, 0.9956], ["Ga", 0.6739, 0.3357, 0.0003], ["Ga", 0.8371, 0.6653, 0.0051], ["Ga", 0.8477, 0.1689, 0.9982], ["N", 0.1693, 0.6663, 0.014], ["N", 0.3325, 0.9947, 0.0111], ["N", 0.1757, 0.1689, 0.0138], ["N", 0.3434, 0.5056, 0.0146], ["N", 0.5061, 0.8363, 0.0099], ["N", 0.5051, 0.3366, 0.0132], ["N", 0.6726, 0.6727, 0.0147], ["N", 0.8449, 0.0051, 0.014], ["N", 0.6755, 0.1659, 0.0123], ["N", 0.8385, 0.4983, 0.0156], ["N", 0.0053, 0.837, 0.014], ["N", 0.0114, 0.3332, 0.014], ["Ga", 0.1671, 0.667, 0.0553], ["Ga", 0.3332, 0.9983, 0.0543], ["Ga", 0.1676, 0.1672, 0.0556], ["Ga", 0.3348, 0.5012, 0.0556], ["Ga", 0.501, 0.8338, 0.0537], ["Ga", 0.5008, 0.3346, 0.0553], ["Ga", 0.6662, 0.6676, 0.0558], ["Ga", 0.8346, 0.0007, 0.0553], ["Ga", 0.6679, 0.1658, 0.0544], ["Ga", 0.8338, 0.4988, 0.0565], ["Ga", 0.0019, 0.8351, 0.0558], ["Ga", 0.001, 0.3329, 0.0554], ["N", 0.0, 0.5, 0.0693], ["N", 0.1667, 0.8333, 0.0693], ["N", 0.0, 0.0, 0.0693], ["N", 0.1667, 0.3333, 0.0693], ["N", 0.3333, 0.6667, 0.0693], ["N", 0.3333, 0.1667, 0.0693], ["N", 0.5, 0.5, 0.0693], ["N", 0.6667, 0.8333, 0.0693], ["N", 0.5, 0.0, 0.0693], ["N", 0.6667, 0.3333, 0.0693], ["N", 0.8333, 0.6667, 0.0693], ["N", 0.8333, 0.1667, 0.0693], ["Ga", 0.0, 0.5, 0.1112], ["Ga", 0.1667, 0.8333, 0.1112], ["Ga", 0.0, 0.0, 0.1112], ["Ga", 0.1667, 0.3333, 0.1112], ["Ga", 0.3333, 0.6667, 0.1112], ["Ga", 0.3333, 0.1667, 0.1112], ["Ga", 0.5, 0.5, 0.1112], ["Ga", 0.6667, 0.8333, 0.1112], ["Ga", 0.5, 0.0, 0.1112], ["Ga", 0.6667, 0.3333, 0.1112], ["Ga", 0.8333, 0.6667, 0.1112], ["Ga", 0.8333, 0.1667, 0.1112], ["N", 0.1667, 0.6667, 0.1249], ["N", 0.3333, 1.0, 0.1249], ["N", 0.1667, 0.1667, 0.1249], ["N", 0.3333, 0.5, 0.1249], ["N", 0.5, 0.8333, 0.1249], ["N", 0.5, 0.3333, 0.1249], ["N", 0.6667, 0.6667, 0.1249], ["N", 0.8333, 1.0, 0.1249], ["N", 0.6667, 0.1667, 0.1249], ["N", 0.8333, 0.5, 0.1249], ["N", 0.0, 0.8333, 0.1249], ["N", 1.0, 0.3333, 0.1249], ["Ga", 0.1667, 0.6667, 0.1668], ["Ga", 0.3333, 1.0, 0.1668], ["Ga", 0.1667, 0.1667, 0.1668], ["Ga", 0.3333, 0.5, 0.1668], ["Ga", 0.5, 0.8333, 0.1668], ["Ga", 0.5, 0.3333, 0.1668], ["Ga", 0.6667, 0.6667, 0.1668], ["Ga", 0.8333, 1.0, 0.1668], ["Ga", 0.6667, 0.1667, 0.1668], ["Ga", 0.8333, 0.5, 0.1668], ["Ga", 0.0, 0.8333, 0.1668], ["Ga", 1.0, 0.3333, 0.1668], ["N", 0.0, 0.5, 0.1805], ["N", 0.1667, 0.8333, 0.1805], ["N", 0.0, 0.0, 0.1805], ["N", 0.1667, 0.3333, 0.1805], ["N", 0.3333, 0.6667, 0.1805], ["N", 0.3333, 0.1667, 0.1805], ["N", 0.5, 0.5, 0.1805], ["N", 0.6667, 0.8333, 0.1805], ["N", 0.5, 0.0, 0.1805], ["N", 0.6667, 0.3333, 0.1805], ["N", 0.8333, 0.6667, 0.1805], ["N", 0.8333, 0.1667, 0.1805], ["Ga", 0.0, 0.5, 0.2224], ["Ga", 0.1667, 0.8333, 0.2224], ["Ga", 0.0, 0.0, 0.2224], ["Ga", 0.1667, 0.3333, 0.2224], ["Ga", 0.3333, 0.6667, 0.2224], ["Ga", 0.3333, 0.1667, 0.2224], ["Ga", 0.5, 0.5, 0.2224], ["Ga", 0.6667, 0.8333, 0.2224], ["Ga", 0.5, 0.0, 0.2224], ["Ga", 0.6667, 0.3333, 0.2224], ["Ga", 0.8333, 0.6667, 0.2224], ["Ga", 0.8333, 0.1667, 0.2224], ["N", 0.1667, 0.6667, 0.2362], ["N", 0.3333, 1.0, 0.2362], ["N", 0.1667, 0.1667, 0.2362], ["N", 0.3333, 0.5, 0.2362], ["N", 0.5, 0.8333, 0.2362], ["N", 0.5, 0.3333, 0.2362], ["N", 0.6667, 0.6667, 0.2362], ["N", 0.8333, 1.0, 0.2362], ["N", 0.6667, 0.1667, 0.2362], ["N", 0.8333, 0.5, 0.2362], ["N", 0.0, 0.8333, 0.2362], ["N", 1.0, 0.3333, 0.2362], ["H", 0.3333, 1.0, 0.258], ["H", 0.1667, 0.1667, 0.258], ["H", 0.3333, 0.5, 0.258], ["H", 0.5, 0.8333, 0.258], ["H", 0.6667, 0.6667, 0.258], ["H", 0.6667, 0.1667, 0.258], ["H", 0.8333, 0.5, 0.258], ["H", 0.0, 0.8333, 0.258], ["H", 1.0, 0.3333, 0.258], ["N", 0.529, 0.6231, 0.8626], ["O", 0.3265, 0.4407, 0.7527], ["Si", 0.0115, 0.2277, 0.8267], ["N", 0.6545, 0.6415, 0.6807], ["O", 0.4114, 0.4143, 0.6633], ["N", 0.9662, 0.0318, 0.7366], ["Si", 0.3599, 0.0041, 0.6614], ["Si", 0.6167, 0.3093, 0.751], ["Si", 0.943, 0.0418, 0.8751], ["N", 0.5526, 0.5621, 0.9605], ["N", 0.399, 0.6093, 0.8092], ["N", 0.2717, 0.1008, 0.662], ["N", 0.1955, 0.8586, 0.6441], ["Si", 0.7346, 0.5344, 0.8522], ["Si", 0.0136, 0.8198, 0.8547], ["N", 0.9673, 0.4711, 0.961], ["Si", 0.6217, 0.7756, 0.6715], ["Si", 0.2203, 0.5294, 0.8108], ["O", 0.6621, 0.3305, 0.9615], ["Si", 0.1731, 0.364, 0.7675], ["N", 0.1352, 0.5824, 0.8341], ["N", 0.6779, 0.6429, 0.9149], ["Si", 0.7547, 0.5022, 0.8013], ["N", 0.4129, 0.9348, 0.6922], ["N", 0.2357, 0.9882, 0.9164], ["Si", 0.3601, 0.3382, 0.733], ["N", 0.1906, 0.1996, 0.7729], ["O", 0.4552, 0.3739, 0.9079], ["Si", 0.1683, 0.6818, 0.6494], ["N", 0.3432, 0.0558, 0.8001], ["Si", 0.8653, 0.5914, 0.7453], ["O", 0.8849, 0.0411, 0.9073], ["N", 0.4497, 0.6829, 0.6871], ["O", 0.1576, 0.3528, 0.8096], ["Si", 0.2504, 0.7419, 0.853], ["N", 0.8349, 0.4893, 0.8305], ["Si", 0.8564, 0.5336, 0.6497], ["N", 0.1774, 0.677, 0.6852], ["Si", 0.4789, 0.5406, 0.6873], ["N", 0.8884, 0.1672, 0.9576], ["Si", 0.2006, 0.2021, 0.9445], ["N", 0.5939, 0.1333, 0.7419], ["Si", 0.8849, 0.017, 0.943], ["N", 0.0125, 0.5587, 0.6365], ["Si", 0.5947, 0.0358, 0.7696], ["N", 0.8492, 0.1219, 0.6402], ["Si", 0.1693, 0.6448, 0.7544], ["N", 0.5018, 0.0854, 0.639], ["N", 0.9468, 0.0739, 0.8032], ["Si", 0.4366, 0.1706, 0.8306], ["Si", 0.0445, 0.6931, 0.7002], ["N", 0.7188, 0.4543, 0.73], ["N", 0.4568, 0.8799, 0.7758], ["N", 0.1763, 0.8393, 0.8629], ["O", 0.2696, 0.6148, 0.9616], ["O", 0.5172, 0.2068, 0.6889], ["Si", 0.7178, 0.6955, 0.9503], ["N", 0.0324, 0.2128, 0.8628], ["Si", 0.556, 0.6344, 0.8283], ["Si", 0.9619, 0.4586, 0.8414], ["Si", 0.0223, 0.7785, 0.7878], ["N", 0.7208, 0.3657, 0.6417], ["Si", 0.9557, 0.6115, 0.9492], ["N", 0.9397, 0.8368, 0.918], ["N", 0.5171, 0.1758, 0.9132], ["N", 0.8921, 0.5723, 0.9148], ["Si", 0.9402, 0.327, 0.94], ["N", 0.2293, 0.2512, 0.7066], ["Si", 0.638, 0.208, 0.9397], ["Si", 0.6257, 0.2209, 0.6609], ["Si", 0.3313, 0.8992, 0.7962], ["O", 0.8252, 0.6387, 0.9646], ["Si", 0.1379, 0.3225, 0.8907], ["Si", 0.5058, 0.2825, 0.8899], ["Si", 0.0538, 0.1855, 0.7177], ["O", 0.3045, 0.7136, 0.7334], ["N", 0.7093, 0.0853, 0.796], ["N", 0.6529, 0.5516, 0.8207], ["Si", 0.7361, 0.2448, 0.8104], ["N", 0.2313, 0.3502, 0.9606], ["N", 0.0438, 0.9041, 0.7651], ["Si", 0.8384, 0.687, 0.9031], ["O", 0.1815, 0.2183, 0.9094], ["Si", 0.9791, 0.8843, 0.7292], ["Si", 0.2234, 0.0049, 0.8798], ["Si", 0.0298, 0.0518, 0.7726], ["Si", 0.3407, 0.2008, 0.7837], ["Si", 0.2464, 0.4911, 0.9405], ["O", 0.3355, 0.7092, 0.8764], ["N", 0.905, 0.3026, 0.8225], ["O", 0.1782, 0.7733, 0.7807], ["N", 0.7912, 0.2787, 0.919], ["Si", 0.0028, 0.1347, 0.6522], ["N", 0.7005, 0.1589, 0.6851], ["O", 0.8101, 0.9799, 0.851], ["N", 0.0552, 0.039, 0.955], ["N", 0.1628, 0.2701, 0.6439], ["N", 0.3702, 0.8354, 0.8255], ["N", 0.8541, 0.6919, 0.8661], ["Si", 0.0802, 0.9001, 0.9373], ["O", 0.8168, 0.6411, 0.6346], ["N", 0.8828, 0.5854, 0.6844], ["Si", 0.7963, 0.0883, 0.6756], ["N", 0.3844, 0.5598, 0.9164], ["O", 0.3044, 0.6864, 0.6364], ["Si", 0.7752, 0.9754, 0.8168], ["N", 0.8824, 0.622, 0.7802], ["O", 0.0549, 0.2968, 0.7417], ["O", 0.4873, 0.4606, 0.7151], ["N", 0.8387, 0.7175, 0.7286], ["O", 0.7123, 0.9251, 0.6864], ["O", 0.4181, 0.2908, 0.8128], ["O", 0.0131, 0.8179, 0.8197], ["O", 0.5963, 0.1947, 0.8311], ["O", 0.9383, 0.4321, 0.8748], ["Si", 0.1085, 0.9439, 0.6629], ["N", 0.5048, 0.0471, 0.956], ["Si", 0.8183, 0.4152, 0.8977], ["Si", 0.3444, 0.7511, 0.6993], ["N", 0.9651, 0.1552, 0.6871], ["N", 0.0598, 0.9822, 0.8675], ["Si", 0.3867, 0.5918, 0.8808], ["N", 0.1603, 0.5181, 0.7758], ["N", 0.0318, 0.6314, 0.7347], ["O", 0.2516, 0.4423, 0.8694], ["N", 0.4417, 0.2659, 0.7529], ["N", 0.7581, 0.8623, 0.9592], ["O", 0.6168, 0.7882, 0.6377], ["Si", 0.4746, 0.7867, 0.8059], ["Si", 0.2728, 0.2596, 0.6694], ["N", 0.672, 0.4014, 0.8773], ["N", 0.6396, 0.8123, 0.8104], ["N", 0.0688, 0.8697, 0.6978], ["N", 0.6995, 0.3408, 0.7839], ["Si", 0.5123, 0.5226, 0.9251], ["N", 0.0966, 0.7792, 0.9577], ["N", 0.3764, 0.1533, 0.865], ["Si", 0.3872, 0.0741, 0.9363], ["Si", 0.5512, 0.0916, 0.7057], ["Si", 0.75, 0.5967, 0.7024], ["N", 0.9973, 0.9773, 0.6436], ["N", 0.0918, 0.3974, 0.9185], ["O", 0.3289, 0.1677, 0.9567]]}, "structure_after_r2scan": {"lattice_angstrom": [[9.567, 5.524, 0.0], [-9.567, 5.524, 0.0], [0.0, 0.0, 46.702]], "sites_fractional": [["Ga", 0.0008, 0.5024, 0.5992], ["Ga", 0.1667, 0.8358, 0.6005], ["Ga", 0.9946, 0.989, 0.6027], ["Ga", 0.1662, 0.3266, 0.6056], ["Ga", 0.3335, 0.6735, 0.6001], ["Ga", 0.3317, 0.1633, 0.5976], ["Ga", 0.5018, 0.5037, 0.5962], ["Ga", 0.6634, 0.8338, 0.6015], ["Ga", 0.5018, 0.0102, 0.6027], ["Ga", 0.6744, 0.3365, 0.6019], ["Ga", 0.8313, 0.6634, 0.5974], ["Ga", 0.8308, 0.1607, 0.6022], ["N", 0.1673, 0.671, 0.5852], ["N", 0.3324, 0.9997, 0.5863], ["N", 0.1643, 0.1621, 0.5878], ["N", 0.3305, 0.4986, 0.5896], ["N", 0.5001, 0.8415, 0.5876], ["N", 0.5007, 0.3335, 0.5888], ["N", 0.6645, 0.6688, 0.5858], ["N", 0.8329, 0.9944, 0.587], ["N", 0.6697, 0.1689, 0.5873], ["N", 0.8319, 0.4966, 0.5845], ["N", 0.0005, 0.8315, 0.5866], ["N", 0.003, 0.3314, 0.589], ["Ga", 0.1662, 0.6675, 0.5445], ["Ga", 0.3334, 0.9986, 0.5446], ["Ga", 0.1649, 0.1659, 0.5456], ["Ga", 0.3306, 0.4992, 0.5456], ["Ga", 0.5005, 0.8354, 0.5458], ["Ga", 0.5012, 0.3329, 0.5447], ["Ga", 0.6674, 0.6687, 0.5442], ["Ga", 0.8334, 0.9991, 0.5456], ["Ga", 0.6676, 0.1666, 0.5457], ["Ga", 0.8334, 0.499, 0.5441], ["Ga", 0.001, 0.8342, 0.545], ["Ga", 0.0002, 0.3325, 0.5465], ["N", 0.0, 0.5, 0.5315], ["N", 0.1667, 0.8333, 0.5315], ["N", 0.0, 0.0, 0.5315], ["N", 0.1667, 0.3333, 0.5315], ["N", 0.3333, 0.6667, 0.5315], ["N", 0.3333, 0.1667, 0.5315], ["N", 0.5, 0.5, 0.5315], ["N", 0.6667, 0.8333, 0.5315], ["N", 0.5, 0.0, 0.5315], ["N", 0.6667, 0.3333, 0.5315], ["N", 0.8333, 0.6667, 0.5315], ["N", 0.8333, 0.1667, 0.5315], ["Ga", 0.0, 0.5, 0.4896], ["Ga", 0.1667, 0.8333, 0.4896], ["Ga", 0.0, 0.0, 0.4896], ["Ga", 0.1667, 0.3333, 0.4896], ["Ga", 0.3333, 0.6667, 0.4896], ["Ga", 0.3333, 0.1667, 0.4896], ["Ga", 0.5, 0.5, 0.4896], ["Ga", 0.6667, 0.8333, 0.4896], ["Ga", 0.5, 0.0, 0.4896], ["Ga", 0.6667, 0.3333, 0.4896], ["Ga", 0.8333, 0.6667, 0.4896], ["Ga", 0.8333, 0.1667, 0.4896], ["N", 0.1667, 0.6667, 0.4758], ["N", 0.3333, 1.0, 0.4758], ["N", 0.1667, 0.1667, 0.4758], ["N", 0.3333, 0.5, 0.4758], ["N", 0.5, 0.8333, 0.4758], ["N", 0.5, 0.3333, 0.4758], ["N", 0.6667, 0.6667, 0.4758], ["N", 0.8333, 1.0, 0.4758], ["N", 0.6667, 0.1667, 0.4758], ["N", 0.8333, 0.5, 0.4758], ["N", 0.0, 0.8333, 0.4758], ["N", 1.0, 0.3333, 0.4758], ["Ga", 0.1667, 0.6667, 0.4339], ["Ga", 0.3333, 1.0, 0.4339], ["Ga", 0.1667, 0.1667, 0.4339], ["Ga", 0.3333, 0.5, 0.4339], ["Ga", 0.5, 0.8333, 0.4339], ["Ga", 0.5, 0.3333, 0.4339], ["Ga", 0.6667, 0.6667, 0.4339], ["Ga", 0.8333, 1.0, 0.4339], ["Ga", 0.6667, 0.1667, 0.4339], ["Ga", 0.8333, 0.5, 0.4339], ["Ga", 0.0, 0.8333, 0.4339], ["Ga", 1.0, 0.3333, 0.4339], ["N", 0.0, 0.5, 0.4202], ["N", 0.1667, 0.8333, 0.4202], ["N", 0.0, 0.0, 0.4202], ["N", 0.1667, 0.3333, 0.4202], ["N", 0.3333, 0.6667, 0.4202], ["N", 0.3333, 0.1667, 0.4202], ["N", 0.5, 0.5, 0.4202], ["N", 0.6667, 0.8333, 0.4202], ["N", 0.5, 0.0, 0.4202], ["N", 0.6667, 0.3333, 0.4202], ["N", 0.8333, 0.6667, 0.4202], ["N", 0.8333, 0.1667, 0.4202], ["Ga", 0.0, 0.5, 0.3783], ["Ga", 0.1667, 0.8333, 0.3783], ["Ga", 0.0, 0.0, 0.3783], ["Ga", 0.1667, 0.3333, 0.3783], ["Ga", 0.3333, 0.6667, 0.3783], ["Ga", 0.3333, 0.1667, 0.3783], ["Ga", 0.5, 0.5, 0.3783], ["Ga", 0.6667, 0.8333, 0.3783], ["Ga", 0.5, 0.0, 0.3783], ["Ga", 0.6667, 0.3333, 0.3783], ["Ga", 0.8333, 0.6667, 0.3783], ["Ga", 0.8333, 0.1667, 0.3783], ["N", 0.1667, 0.6667, 0.3646], ["N", 0.3333, 1.0, 0.3646], ["N", 0.1667, 0.1667, 0.3646], ["N", 0.3333, 0.5, 0.3646], ["N", 0.5, 0.8333, 0.3646], ["N", 0.5, 0.3333, 0.3646], ["N", 0.6667, 0.6667, 0.3646], ["N", 0.8333, 1.0, 0.3646], ["N", 0.6667, 0.1667, 0.3646], ["N", 0.8333, 0.5, 0.3646], ["N", 0.0, 0.8333, 0.3646], ["N", 1.0, 0.3333, 0.3646], ["H", 0.3333, 1.0, 0.3428], ["H", 0.1667, 0.1667, 0.3428], ["H", 0.3333, 0.5, 0.3428], ["H", 0.5, 0.8333, 0.3428], ["H", 0.6667, 0.6667, 0.3428], ["H", 0.6667, 0.1667, 0.3428], ["H", 0.8333, 0.5, 0.3428], ["H", 0.0, 0.8333, 0.3428], ["H", 1.0, 0.3333, 0.3428], ["Ga", 0.0001, 0.4937, 0.0007], ["Ga", 0.1549, 0.8206, 0.9977], ["Ga", 0.0049, 0.0036, 0.9999], ["Ga", 0.1764, 0.3381, 0.0004], ["Ga", 0.3276, 0.6609, 0.9989], ["Ga", 0.3361, 0.1678, 0.0011], ["Ga", 0.5017, 0.5055, 0.9992], ["Ga", 0.6749, 0.8406, 0.9988], ["Ga", 0.4989, 0.0035, 0.9962], ["Ga", 0.6689, 0.3346, 0.0008], ["Ga", 0.8315, 0.6648, 0.0054], ["Ga", 0.8411, 0.1671, 0.9986], ["N", 0.1641, 0.665, 0.0141], ["N", 0.3269, 0.994, 0.0116], ["N", 0.1706, 0.1677, 0.014], ["N", 0.3378, 0.5038, 0.0149], ["N", 0.4998, 0.8346, 0.0102], ["N", 0.5, 0.3352, 0.0134], ["N", 0.6673, 0.6716, 0.0151], ["N", 0.8398, 0.004, 0.0143], ["N", 0.6699, 0.1647, 0.0126], ["N", 0.834, 0.498, 0.0157], ["N", 1.0, 0.8364, 0.0142], ["N", 0.0059, 0.3318, 0.014], ["Ga", 0.1664, 0.6667, 0.0553], ["Ga", 0.3323, 0.9983, 0.0544], ["Ga", 0.167, 0.167, 0.0556], ["Ga", 0.3341, 0.5008, 0.0557], ["Ga", 0.4998, 0.8336, 0.0538], ["Ga", 0.5001, 0.3343, 0.0553], ["Ga", 0.6656, 0.6675, 0.056], ["Ga", 0.8342, 0.0007, 0.0555], ["Ga", 0.6672, 0.1657, 0.0546], ["Ga", 0.8335, 0.4988, 0.0565], ["Ga", 0.0013, 0.835, 0.0558], ["Ga", 0.0006, 0.3328, 0.0554], ["N", 0.0, 0.5, 0.0693], ["N", 0.1667, 0.8333, 0.0693], ["N", 0.0, 0.0, 0.0693], ["N", 0.1667, 0.3333, 0.0693], ["N", 0.3333, 0.6667, 0.0693], ["N", 0.3333, 0.1667, 0.0693], ["N", 0.5, 0.5, 0.0693], ["N", 0.6667, 0.8333, 0.0693], ["N", 0.5, 0.0, 0.0693], ["N", 0.6667, 0.3333, 0.0693], ["N", 0.8333, 0.6667, 0.0693], ["N", 0.8333, 0.1667, 0.0693], ["Ga", 0.0, 0.5, 0.1112], ["Ga", 0.1667, 0.8333, 0.1112], ["Ga", 0.0, 0.0, 0.1112], ["Ga", 0.1667, 0.3333, 0.1112], ["Ga", 0.3333, 0.6667, 0.1112], ["Ga", 0.3333, 0.1667, 0.1112], ["Ga", 0.5, 0.5, 0.1112], ["Ga", 0.6667, 0.8333, 0.1112], ["Ga", 0.5, 0.0, 0.1112], ["Ga", 0.6667, 0.3333, 0.1112], ["Ga", 0.8333, 0.6667, 0.1112], ["Ga", 0.8333, 0.1667, 0.1112], ["N", 0.1667, 0.6667, 0.1249], ["N", 0.3333, 1.0, 0.1249], ["N", 0.1667, 0.1667, 0.1249], ["N", 0.3333, 0.5, 0.1249], ["N", 0.5, 0.8333, 0.1249], ["N", 0.5, 0.3333, 0.1249], ["N", 0.6667, 0.6667, 0.1249], ["N", 0.8333, 1.0, 0.1249], ["N", 0.6667, 0.1667, 0.1249], ["N", 0.8333, 0.5, 0.1249], ["N", 0.0, 0.8333, 0.1249], ["N", 1.0, 0.3333, 0.1249], ["Ga", 0.1667, 0.6667, 0.1668], ["Ga", 0.3333, 1.0, 0.1668], ["Ga", 0.1667, 0.1667, 0.1668], ["Ga", 0.3333, 0.5, 0.1668], ["Ga", 0.5, 0.8333, 0.1668], ["Ga", 0.5, 0.3333, 0.1668], ["Ga", 0.6667, 0.6667, 0.1668], ["Ga", 0.8333, 1.0, 0.1668], ["Ga", 0.6667, 0.1667, 0.1668], ["Ga", 0.8333, 0.5, 0.1668], ["Ga", 0.0, 0.8333, 0.1668], ["Ga", 1.0, 0.3333, 0.1668], ["N", 0.0, 0.5, 0.1805], ["N", 0.1667, 0.8333, 0.1805], ["N", 0.0, 0.0, 0.1805], ["N", 0.1667, 0.3333, 0.1805], ["N", 0.3333, 0.6667, 0.1805], ["N", 0.3333, 0.1667, 0.1805], ["N", 0.5, 0.5, 0.1805], ["N", 0.6667, 0.8333, 0.1805], ["N", 0.5, 0.0, 0.1805], ["N", 0.6667, 0.3333, 0.1805], ["N", 0.8333, 0.6667, 0.1805], ["N", 0.8333, 0.1667, 0.1805], ["Ga", 0.0, 0.5, 0.2224], ["Ga", 0.1667, 0.8333, 0.2224], ["Ga", 0.0, 0.0, 0.2224], ["Ga", 0.1667, 0.3333, 0.2224], ["Ga", 0.3333, 0.6667, 0.2224], ["Ga", 0.3333, 0.1667, 0.2224], ["Ga", 0.5, 0.5, 0.2224], ["Ga", 0.6667, 0.8333, 0.2224], ["Ga", 0.5, 0.0, 0.2224], ["Ga", 0.6667, 0.3333, 0.2224], ["Ga", 0.8333, 0.6667, 0.2224], ["Ga", 0.8333, 0.1667, 0.2224], ["N", 0.1667, 0.6667, 0.2362], ["N", 0.3333, 1.0, 0.2362], ["N", 0.1667, 0.1667, 0.2362], ["N", 0.3333, 0.5, 0.2362], ["N", 0.5, 0.8333, 0.2362], ["N", 0.5, 0.3333, 0.2362], ["N", 0.6667, 0.6667, 0.2362], ["N", 0.8333, 1.0, 0.2362], ["N", 0.6667, 0.1667, 0.2362], ["N", 0.8333, 0.5, 0.2362], ["N", 0.0, 0.8333, 0.2362], ["N", 1.0, 0.3333, 0.2362], ["H", 0.3333, 1.0, 0.258], ["H", 0.1667, 0.1667, 0.258], ["H", 0.3333, 0.5, 0.258], ["H", 0.5, 0.8333, 0.258], ["H", 0.6667, 0.6667, 0.258], ["H", 0.6667, 0.1667, 0.258], ["H", 0.8333, 0.5, 0.258], ["H", 0.0, 0.8333, 0.258], ["H", 1.0, 0.3333, 0.258], ["N", 0.5123, 0.6177, 0.8632], ["O", 0.3056, 0.4339, 0.7546], ["Si", 0.9892, 0.22, 0.827], ["N", 0.6374, 0.6378, 0.6819], ["O", 0.3981, 0.4091, 0.6652], ["N", 0.9513, 0.0265, 0.7368], ["Si", 0.3465, 0.0013, 0.6621], ["Si", 0.5968, 0.3036, 0.7515], ["Si", 0.9237, 0.0365, 0.8751], ["N", 0.5405, 0.5589, 0.9611], ["N", 0.377, 0.6041, 0.8105], ["N", 0.2572, 0.0967, 0.6637], ["N", 0.1835, 0.8564, 0.6448], ["Si", 0.7136, 0.5293, 0.8528], ["Si", 0.9956, 0.8144, 0.855], ["N", 0.9533, 0.4657, 0.9614], ["Si", 0.6054, 0.771, 0.6719], ["Si", 0.1987, 0.5246, 0.8111], ["O", 0.6503, 0.3243, 0.9623], ["Si", 0.151, 0.3558, 0.7688], ["N", 0.1136, 0.5758, 0.8347], ["N", 0.6625, 0.638, 0.9154], ["Si", 0.7332, 0.4956, 0.8018], ["N", 0.3967, 0.9322, 0.6931], ["N", 0.2191, 0.9829, 0.917], ["Si", 0.3419, 0.3358, 0.7343], ["N", 0.1699, 0.1926, 0.7743], ["O", 0.4378, 0.3671, 0.9097], ["Si", 0.1565, 0.6795, 0.6501], ["N", 0.3212, 0.0494, 0.8012], ["Si", 0.8471, 0.5856, 0.746], ["O", 0.8679, 0.034, 0.9075], ["N", 0.435, 0.6812, 0.6882], ["O", 0.1344, 0.3466, 0.8095], ["Si", 0.2304, 0.735, 0.8535], ["N", 0.8102, 0.4784, 0.831], ["Si", 0.8443, 0.529, 0.6503], ["N", 0.162, 0.6738, 0.6859], ["Si", 0.4628, 0.538, 0.6887], ["N", 0.8749, 0.1621, 0.9579], ["Si", 0.1865, 0.1959, 0.9446], ["N", 0.5736, 0.1293, 0.7425], ["Si", 0.8705, 0.011, 0.9432], ["N", 0.0013, 0.554, 0.6375], ["Si", 0.5748, 0.0296, 0.7701], ["N", 0.8357, 0.1199, 0.6408], ["Si", 0.151, 0.6395, 0.7548], ["N", 0.4882, 0.0818, 0.6396], ["N", 0.9247, 0.0667, 0.8034], ["Si", 0.4157, 0.1643, 0.8314], ["Si", 0.0273, 0.6877, 0.7007], ["N", 0.699, 0.4503, 0.7308], ["N", 0.4359, 0.8745, 0.7764], ["N", 0.1565, 0.8321, 0.8641], ["O", 0.2543, 0.6048, 0.9628], ["O", 0.5031, 0.2039, 0.6889], ["Si", 0.7057, 0.692, 0.9504], ["N", 0.0147, 0.2071, 0.8631], ["Si", 0.5354, 0.6291, 0.8288], ["Si", 0.9403, 0.4515, 0.8417], ["Si", 0.0036, 0.7718, 0.7883], ["N", 0.7089, 0.3614, 0.6423], ["Si", 0.9416, 0.6062, 0.9494], ["N", 0.9207, 0.8295, 0.9198], ["N", 0.5012, 0.1715, 0.9139], ["N", 0.8749, 0.5665, 0.9154], ["Si", 0.9249, 0.3215, 0.9401], ["N", 0.2126, 0.2489, 0.7077], ["Si", 0.6227, 0.2025, 0.9399], ["Si", 0.6124, 0.2166, 0.6613], ["Si", 0.3124, 0.8943, 0.7968], ["O", 0.8122, 0.6341, 0.9653], ["Si", 0.1216, 0.3161, 0.8909], ["Si", 0.4879, 0.2777, 0.8907], ["Si", 0.0366, 0.1805, 0.7185], ["O", 0.2873, 0.7105, 0.734], ["N", 0.6865, 0.0784, 0.7972], ["N", 0.6336, 0.5474, 0.8212], ["Si", 0.7145, 0.2397, 0.8112], ["N", 0.2201, 0.3447, 0.9607], ["N", 0.0232, 0.8968, 0.7657], ["Si", 0.8223, 0.6819, 0.9034], ["O", 0.1648, 0.2116, 0.9096], ["Si", 0.9623, 0.8785, 0.7297], ["Si", 0.2043, 0.9987, 0.8804], ["Si", 0.01, 0.0448, 0.7731], ["Si", 0.3201, 0.1948, 0.7847], ["Si", 0.2314, 0.4845, 0.9407], ["O", 0.3147, 0.701, 0.8769], ["N", 0.8825, 0.2942, 0.8236], ["O", 0.1586, 0.7667, 0.7812], ["N", 0.7753, 0.2736, 0.9195], ["Si", 0.9888, 0.1316, 0.6528], ["N", 0.6857, 0.1548, 0.6861], ["O", 0.7901, 0.9774, 0.8512], ["N", 0.0413, 0.0342, 0.9556], ["N", 0.1498, 0.2678, 0.6451], ["N", 0.3491, 0.8292, 0.8261], ["N", 0.8374, 0.6862, 0.8666], ["Si", 0.065, 0.8941, 0.9379], ["O", 0.8051, 0.6365, 0.635], ["N", 0.866, 0.5791, 0.6851], ["Si", 0.781, 0.0846, 0.6759], ["N", 0.3694, 0.5561, 0.9169], ["O", 0.2942, 0.6867, 0.6373], ["Si", 0.7523, 0.9706, 0.817], ["N", 0.8638, 0.615, 0.781], ["O", 0.0334, 0.2878, 0.7428], ["O", 0.4691, 0.4629, 0.7173], ["N", 0.8216, 0.712, 0.7292], ["O", 0.6959, 0.9213, 0.6867], ["O", 0.3973, 0.2848, 0.8138], ["O", 0.9963, 0.8137, 0.82], ["O", 0.5752, 0.1885, 0.832], ["O", 0.9205, 0.4284, 0.8752], ["Si", 0.0947, 0.9399, 0.6637], ["N", 0.4911, 0.0431, 0.9566], ["Si", 0.8007, 0.41, 0.8981], ["Si", 0.3284, 0.7487, 0.7001], ["N", 0.949, 0.1502, 0.6876], ["N", 0.0397, 0.9747, 0.8685], ["Si", 0.3693, 0.5861, 0.8811], ["N", 0.1393, 0.5121, 0.7762], ["N", 0.014, 0.6268, 0.7353], ["O", 0.2358, 0.4358, 0.8698], ["N", 0.4225, 0.2623, 0.754], ["N", 0.7459, 0.8582, 0.9601], ["O", 0.6019, 0.7823, 0.6379], ["Si", 0.4531, 0.7809, 0.8062], ["Si", 0.2585, 0.2555, 0.6708], ["N", 0.6536, 0.3976, 0.8784], ["N", 0.6173, 0.8064, 0.8114], ["N", 0.0522, 0.8638, 0.6985], ["N", 0.678, 0.3343, 0.7844], ["Si", 0.4973, 0.5193, 0.9257], ["N", 0.0828, 0.7744, 0.9586], ["N", 0.3569, 0.1474, 0.866], ["Si", 0.3721, 0.0676, 0.9366], ["Si", 0.5355, 0.0891, 0.7064], ["Si", 0.7334, 0.5914, 0.703], ["N", 0.9847, 0.9744, 0.6442], ["N", 0.0769, 0.3911, 0.9189], ["O", 0.3132, 0.1587, 0.9575]]}, "definitions": "The barrier for holes is the channel's valence edge less the insulator's, and that for electrons is the insulator's conduction edge less the channel's. By our own rule, the glass's valence edge passes over one filled level for every 20 anions, which in oxides usually puts it 0.2 to 0.7 eV under the highest, and with nitrogen can put it further. Its conduction edge passes over up to as many empty levels that are spread over fewer than ten atoms.", "run_times": ["r²SCAN and HSE06 on the channel's crystal (4 atoms): 11 s on 16 vCPUs (Intel Xeon).", "melt, quench and vibrations of the glass with PET-MAD, 6 runs (129 atoms): 2,822 to 3,154 s each on 4 vCPUs (AMD EPYC).", "r²SCAN relaxation of the glass in the DFT code, 5 runs (129 atoms): 83 to 142 s each on 16 vCPUs (AMD EPYC, Intel Xeon).", "levels of the glass in the DFT code, once with HSE06 and twice with dielectric-dependent PBE0, 5 runs (129 atoms): 141 to 441 s each on 16 vCPUs (AMD EPYC, Intel Xeon).", "r²SCAN relaxation of the glass in the DFT code, with no result: 363 s on 16 vCPUs (Intel Xeon).", "melt and quench of the insulator on the channel with PET-MAD, 10 runs (311 atoms): 943 to 1,891 s each on 16 vCPUs (AMD EPYC, Intel Xeon).", "r²SCAN relaxation of the stack in the DFT code, 10 runs (401 atoms): 306 to 1,859 s each on 16 vCPUs (AMD EPYC, Intel Xeon)."]}